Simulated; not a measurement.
{"formula": "Sc11Mg9Rh4", "space_group": "Cmmm", "property": "orbital make-up of the electronic states", "method": {"name": "r²SCAN, with Löwdin's projections of the states", "program": "our DFT code", "known_error": "In our tests on 61 crystals, our DFT code and VASP agreed within 0.05 eV on a centre and 1 point on a share nine times in ten, but another choice of orbitals often changes a share by 10 to 60% of itself, and typically moves a centre by 0.1 eV, or by 0.3 for an early metal's d and 0.7 for a metal's p."}, "notes": ["Our DFT code projects the states on free atoms' orbitals, made orthogonal by Löwdin's method, and our own script averages over energy, so counts and shares are approximate.", "A shell's centre is the mean energy of the middle 80% of its filled states, over all its element's atoms, and its marks are the means around their 10% and 90% points. Its count includes its share of the bonds, so a formally empty shell has one too.", "Energies are from the Fermi level, and states are counted down to −12 eV, or −17 for Sc 3d. A shell may have gaps between its marks, so its centre is a mean and needn't be a level. Weight in a distant band can pull a mark far out, and the centre too.", "Densities of states are of both spins, and are converged to about 5%, except beside narrow peaks and in dips. Those at the Fermi level are averaged over about 0.1 eV, so beside a steep edge they take in its tail.", "The rest of the states lies in shells that aren't named, such as most elements' outer s, or in no orbital, as between the atoms. Most metals' empty p shells aren't projected on, so their neighbours' counts and shares take in part of that weight.", "The d shell of Sc is wide enough to take in part of the neighbours' states, so its weight in the filled states and at the Fermi level can be too high."], "caution": "The crystal's structure or ground state is in some doubt; see the notes after the results.", "structure": {"cell": {"a": 13.957, "b": 21.03, "c": 3.457}, "sites": [["Sc", "2a", 0, 0, 0], ["Sc", "4g", 0.3069, 0, 0], ["Sc", "4i", 0, 0.1549, 0], ["Sc", "4i", 0, 0.3672, 0], ["Sc", "8p", 0.2459, 0.3348, 0], ["Mg", "2c", 0.5, 0, 0.5], ["Mg", "8q", 0.11, 0.2554, 0.5], ["Mg", "8q", 0.1448, 0.0731, 0.5], ["Rh", "8q", 0.1434, 0.4019, 0.5]], "relaxed_in": "r²SCAN", "starting_structure": "a calculated one from the Alexandria database"}, "values": {"filled_shells": {"Sc 3d": {"electrons_per_atom": 2.0, "centre_eV": -1.42, "lower_mark_eV": -3.3, "upper_mark_eV": -0.2}, "Rh 4d": {"electrons_per_atom": 8.5, "centre_eV": -2.69, "lower_mark_eV": -3.5, "upper_mark_eV": -1.7}}, "states_at_the_fermi_level_per_eV_per_atom": 0.79, "mean_states_per_eV_per_atom_in_ranges_from_the_fermi_level": {"−1.5 to 0 eV": 0.65, "−0.3 to 0 eV": 0.84, "0 to 0.3 eV": 0.8, "0 to 1.5 eV": 0.78}, "shares_at_the_fermi_level_percent": {"Sc 3d": 64, "Rh 4d": 6, "the rest": 30}, "states_at_the_fermi_level_per_eV_per_atom_of_its_element": {"Sc 3d": 1.1, "Rh 4d": 0.26}}, "ground_state": {"method": "r²SCAN", "program": "our DFT code", "energy_above_hull_meV_per_atom": 8, "magnetic_order": "ferromagnetic", "kind_of_order_is_decided_in_this_method": false}, "notes_on_the_results": {"notes": ["Within 1.5 eV of the Fermi level the density of states, per eV and atom and averaged over about 0.1 eV, is highest (1.13) at the upper end of that range. Within 1.5 eV of the Fermi level it is lowest (0.43) at −1.15 eV.", "The remaining notes are on the crystal's structure and ground state.", "The magnetic order is undecided, since the lowest states are too close to rank with confidence. DFT often gives a metal weak moments that the real one lacks, so this one's may not be real."]}, "run_times": {"this_property": ["Our DFT code, r²SCAN single point with density of states (24 atoms, 90 k-points, 684-point k-mesh for the density of states, spin-polarised): 3.2 min on 16 vCPUs (AMD EPYC)."]}}